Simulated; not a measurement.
{"formula": "NaSrYH6", "space_group": "P3", "property": "elastic stiffness", "method": {"name": "r²SCAN, from the stresses under strains of about 1% with the atoms relaxed, at 0 K", "program": "dft", "known_error": "In our tests of r²SCAN on semiconductors and insulators without moments, the bulk modulus was typically 6% from the measured one (167 crystals), and the shear modulus 4%, mostly too high (57)."}, "notes": ["The constants are the independent ones, in Voigt's notation, with x along a and y in the plane of a and b.", "The first three moduli are a polycrystal's, as Hill's means of Reuss's and Voigt's bounds, and they give the sound speeds and the Debye temperature. The hydrostatic bulk modulus is a single crystal's, in the limit of zero pressure. The minimum conductivity is Cahill's estimate of what vibrations alone would carry in the same solid fully disordered, at high temperature, and isn't the crystal's.", "An elastically stable crystal can still have unstable vibrations.", "The remaining notes are on the crystal's structure and ground state.", "The gap in r²SCAN is typically 20 to 30% too narrow, by our tests."], "values": {"bulk_modulus_GPa": 41.4, "shear_modulus_GPa": 32.7, "young_modulus_GPa": 77.6, "poisson_ratio": 0.19, "elastically_stable": true, "elastic_constants_GPa": {"C11": 80.4, "C12": 22.2, "C13": 18.6, "C33": 93.0, "C44": 35.4, "C14": -2.4, "C15": 1.7}, "density_g_per_cm3": 3.03, "hydrostatic_bulk_modulus_GPa": 41.4, "bulk_modulus_bounds_GPa": [41.4, 41.4], "shear_modulus_bounds_GPa": [32.4, 32.9], "universal_anisotropy_index": 0.08, "bulk_over_shear_modulus": 1.27, "young_moduli_along_x_y_z_GPa": [71.8, 71.8, 86.3], "linear_compressibilities_along_x_y_z_per_TPa": [8.41, 8.41, 7.39], "longitudinal_sound_speed_km_per_s": 5.29, "transverse_sound_speed_km_per_s": 3.28, "mean_sound_speed_km_per_s": 3.62, "debye_temperature_K": 464, "minimum_lattice_thermal_conductivity_W_per_m_K": 1.2}, "structure": {"cell": {"a": 6.008, "c": 3.6}, "sites": [["Na", "1a", 0, 0, 0], ["Sr", "1b", "1/3", "2/3", 0.1901], ["Y", "1c", "2/3", "1/3", 0.6775], ["H", "3d", 0.0528, 0.6781, 0.6863], ["H", "3d", 0.4196, 0.1148, 0.176]], "relaxed_in": "r²SCAN", "starting_structure": "a calculated one, made by putting other elements into a structure from the Materials Project or the Crystallography Open Database and relaxing it with the learned potential PET-OMat"}, "ground_state": {"method": "r²SCAN", "program": "dft", "energy_above_hull_meV_per_atom": 0, "magnetic_order": "none"}, "run_times": {"this_property": ["r²SCAN relaxation in a fixed cell for the elastic constants, 5 runs (9 atoms, 162 k-points): from 8 s (1 step) to 74 s (4 steps) on 4 vCPUs, summing to 2.9 min."]}}